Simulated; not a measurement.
{"formula": "LaYbOs2Si2", "space_group": "P4mm", "property": "optical response and colour of a metal", "method": {"name": "r²SCAN", "program": "dft", "known_error": "In our tests on 21 metals, its reflectance near 633 nm missed the measured one by 4 percentage points in the median, but by 19 to 28 in copper, TiN and AuAl₂, and in an earlier test by 38 in VN."}, "notes": ["The spectrum is that of independent particles, without local fields or spin–orbit coupling. The free electrons' damping isn't calculated, but taken as 0.1 eV. The transitions between bands are smeared by 0.1 eV, and their lifetimes, which would smooth peaks and dips, are left out.", "A reflectance is a flat surface's at normal incidence, and the colour is that of its mirror reflection in daylight. They and ε are means over polarisations. The film is free-standing and has that mean ε, and the sunlight is AM1.5G. The sphere is far smaller than the wavelength, and a value for a range is a mean over photon energy.", "The lowest plasmon is taken as the first energy at which ε₁ rises through zero with an ε₂ under 2, or under 5 if that zero is sharp. The strongest peak of energy loss can lie far higher. Over 8 eV ε₁ often grazes zero, so the plasmon can be many eV wide, and another zero could have counted. Its energy hasn't been tested against measurement.", "The remaining notes are on the crystal's structure and ground state.", "r²SCAN binds trivalent Yb too weakly, by about 0.6 eV for each Yb atom beyond its usual error, and divalent YbCl₂ by 0.4, in our tests against measurement. It also puts Yb's filled 4f levels too high, which narrows the gap of a compound of divalent Yb or closes it."], "caution": "The crystal's structure or ground state is in some doubt; see the notes after the results.", "values": {"unscreened_plasma_energy_of_free_electrons_eV": 2.63, "least_unscreened_plasma_energy_over_polarisations_eV": 2.54, "polarisation_of_plasmon_and_onset": "none, as they are those of the mean ε", "lowest_plasmon_eV": 16.17, "interband_onset_eV": null, "reflectance_percent": {"450 nm": 43, "550 nm": 44, "633 nm": 45, "650 nm": 45}, "permittivity_at_633_nm": {"ε1": 5.6, "ε2": 14}, "interband_ε2": {"0.5 eV": 55, "0.75 eV": 20, "1 eV": 20, "1.25 eV": 21, "1.5 eV": 18, "2 eV": 14, "3 eV": 11, "5 eV": 8.6}, "colour_CIELAB": {"L*": 72, "a*": 0, "b*": 2, "C*": 2}, "sunlight_absorbed_by_an_opaque_piece_percent": 53, "daylight_through_a_10_nm_film_percent": 32, "width_of_hyperbolic_range_eV": 0.0, "absorption_of_a_small_sphere_in_water_um2_per_um3": {"400 to 700 nm": 16, "700 to 1350 nm": 6.1}, "mean_interband_ε2_from_800_to_2500_nm": 23}, "structure": {"cell": {"a": 4.251, "c": 6.802}, "sites": [["La", "1a", 0, 0, 0], ["Yb", "1b", 0.5, 0.5, 0.3585], ["Os", "2c", 0.5, 0, 0.665], ["Si", "1a", 0, 0, 0.4955], ["Si", "1b", 0.5, 0.5, 0.84]], "relaxed_in": "r²SCAN", "starting_structure": "a calculated one from the Open Quantum Materials Database"}, "ground_state": {"method": "r²SCAN", "program": "dft", "energy_above_hull_meV_per_atom": 4, "magnetic_order": "none"}, "notes_on_the_results": {"notes": ["The free electrons' plasma energy is 2.63 eV (2.5 across c and 2.8 along c). The mean ε₁ first rises through zero at 0.80 eV, but with an ε₂ of 19 that is too damped to count as a plasmon. The lowest zero that is sharp, or has little loss, is the plasmon at 16.17 eV.", "The mean ε₂ of the transitions between bands is already over 1 at 0.3 eV, the lowest energy that is looked at, so no onset is given. A clear window, in which it stays under 1 just above the plasmon, is looked for only where the plasmon lies under 5 eV.", "At 633 nm, by axis, ε is 8.9 + 15i across c and −1.1 + 11i along c. Depending on the polarisation, it reflects 44% across c and 47% along c, a contrast of 3 points.", "The absorption of a small sphere of it in water has no strong, clear peak between 0.5 and 5 eV, but rises to 42 μm² per μm³ by 5 eV. The sphere's plasmon needs ε₁ near −3.5 and a small ε₂.", "From 1.50 eV to 2.10 eV, ε₁ is negative for one polarisation and positive for another, and that is the widest of several such stretches. But to count as hyperbolic it has to be larger in size than ε₂ in both, and no such range is 0.05 eV wide. Within that stretch it comes nearest at 1.72 eV, where ε is 8.0 + 13i across c and −6.0 + 16i along c.", "Correlation, which makes the electrons of a narrow f band heavier, is left out, so the real plasma energies are probably lower. r²SCAN misplaces the f levels of La and Yb, so the transitions from or to them are unreliable.", "The remaining notes are on the crystal's structure and ground state.", "Spin–orbit coupling takes the ground state's density of states at the Fermi level from 0.74 to 1.15 per eV per atom. So large a change may come from a sharp peak, and is then unreliable."]}, "run_times": {"this_property": ["r²SCAN single point with independent-particle optics (6 atoms, 490 k-points, 245-point k-mesh for the optics, 102 bands, k·p interpolation between the k-points): 32 s on 4 vCPUs (AMD EPYC)."]}}